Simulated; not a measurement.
{"formula": "C16H20Fe4MoN4O20", "space_group": "I-42m", "property": "effective masses", "method": {"name": "r²SCAN+rVV10 without spin–orbit coupling or phonons, as the bare bands' conductivity masses, averaged over each edge's carriers at 300 K", "program": "The DFT code and BoltzTraP2 26.3.1"}, "notes": ["A carrier's mass is the harmonic mean over directions.", "The distance to the next band is the least at one k-point, among the states within 0.1 eV of the edge.", "The moments are held in their order, which a real crystal may have lost at 300 K. Another order, even of nearly the same energy, can halve or double a heavy mass.", "Coordinates of k are in the reciprocal axes of the conventional cell.", "The remaining notes are on the crystal's structure and ground state.", "Without a U, the gap in r²SCAN+rVV10 of a compound with moments on an open d shell can be several times too narrow.", "r²SCAN+rVV10 can choose the wrong magnetic order, or give one to a crystal that really has none."], "caution": "Some of these results are doubtful; see the notes after them.", "values": {"electron_mass_mₑ": 23, "electron_masses_by_direction_mₑ": {"in the ab plane": 30, "along c": 15}, "electron_density_of_states_mass_mₑ": 11, "effective_density_of_conduction_states_at_300_K_per_cm3": 9.2e+20, "conduction_bottom_at": "Γ", "distance_to_the_next_conduction_band_of_its_spin_eV": 0.39, "hole_mass_mₑ": 18, "hole_masses_by_direction_mₑ": {"in the ab plane": 24, "along c": 11}, "hole_density_of_states_mass_mₑ": 10, "effective_density_of_valence_states_at_300_K_per_cm3": 8e+20, "valence_top_at": "zone-boundary point k = (0.5, 0, 0.5)", "distance_to_the_next_valence_band_of_its_spin_eV": 1.43}, "structure": {"cell": {"a": 9.733, "c": 13.739}, "sites": [["N", "8i", 0.2513, 0.2513, 0.3395], ["H", "8i", 0.1761, 0.1761, 0.8267], ["H", "16j", 0.0765, 0.3584, 0.8903], ["H", "16j", 0.1211, 0.2783, 0.4631], ["Fe", "8i", 0.1945, 0.1945, 0.1866], ["Mo", "2a", 0, 0, 0], ["C", "16j", 0.0001, 0.2808, 0.6671], ["C", "16j", 0.1314, 0.3117, 0.3876], ["O", "8i", 0.1057, 0.1057, 0.074], ["O", "16j", 0.0075, 0.221, 0.2518], ["O", "16j", 0.1113, 0.3195, 0.6288]], "relaxed_in": "r²SCAN+rVV10", "starting_structure": "a measured one from the Crystallography Open Database"}, "ground_state": {"method": "r²SCAN+rVV10", "program": "dft", "energy_above_hull_meV_per_atom": 147, "magnetic_order": "antiferromagnetic"}, "notes_on_the_results": {"notes": ["The conduction band comes within 0.02 eV of its bottom at the zone-boundary point k = (0.5, 0, 0.5) too.", "The gap of these bands, 0.15 eV, is well under HSE06's, 0.26, but HSE06 can overstate the gaps of such compounds, so either may be the nearer.", "The real crystal may be a metal, without these band edges.", "The remaining notes are on the crystal's structure and ground state.", "In its magnetic order, a distortion strains the crystal by up to 0.3% and shifts atoms by up to 0.09 Å, which is averaged out in the structure that is given."], "on_the_method": {"known_error": "We have no test on magnets or on bands as narrow as its electrons' and holes', whose masses depend strongly on the functional, and whose real carriers often hop as small polarons."}}, "run_times": {"this_property": ["r²SCAN+rVV10 single point with band energies, 4 runs (65 atoms, 72 k-points, spin-polarised): from 3.1 min (bands at 23 k-points) to 12 min (bands at 320 k-points) on 16 vCPUs (AMD EPYC), summing to 32 min.", "BoltzTraP2, band interpolation and Boltzmann transport (65 atoms, 6 bands, 143 irreducible k-points): 3 s on 4 vCPUs (AMD EPYC).", "Together these used 8.4 vCPU-hours."]}}